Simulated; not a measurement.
{"formula": "In4Se3", "space_group": "Pnnm", "property": "the elastic constants, and the bulk, shear and Young's moduli, in a hybrid", "method": {"name": "small strains in a hybrid, starting from the crystal as relaxed in PBE0", "program": "dft", "run_in": "PBE0", "as_run": ["The DFT code strained the relaxed crystal in PBE0. Its stresses are corrected for a coarse k-mesh by runs of r²SCAN."], "by_quantity": ["bulk modulus: PBE0, Hill's mean"], "in_general": "The crystal is strained slightly along each independent direction, in the hybrid that relaxed it and its own magnetic order. Each cell's atoms are relaxed on a coarse k-mesh, and r²SCAN's change of stress on a fine one corrects for that, except in a magnetic or correlated insulator, or where a strain nearly closes r²SCAN's gap. The moduli are Hill's means at 0 K. The DFT code relaxes the crystal and each strained cell's atoms, and gives the stresses. Our own scripts combine them and fit the constants."}, "notes": ["The DFT code strained the relaxed crystal in PBE0. Its stresses are corrected for a coarse k-mesh by runs of r²SCAN."], "structure": {"cell": {"a": 12.462, "b": 15.837, "c": 4.091}, "sites": [["In", "4g", 0.0314, 0.1906, 0], ["In", "4g", 0.1094, 0.4251, 0], ["In", "4g", 0.1462, 0.0403, 0], ["In", "4g", 0.1565, 0.7111, 0], ["Se", "4g", 0.345, 0.4356, 0], ["Se", "4g", 0.3497, 0.1015, 0], ["Se", "4g", 0.3546, 0.7716, 0]], "relaxed_in": "PBE0", "starting_structure": "a calculated one from the Materials Project"}, "values": {"bulk_modulus_in_GPa": 24, "shear_modulus_in_GPa": 16, "Young's_modulus_in_GPa": 38}, "notes_on_the_results": {"notes": ["Elastic constants in GPa (atoms relaxed under strains of about 1%, x along a and y in the plane of a and b): C₁₁ = 56.8, C₁₂ = 11.5, C₁₃ = 13.7, C₂₂ = 25.5, C₂₃ = 22.0, C₃₃ = 61.7, C₄₄ = 20.1, C₅₅ = 14.9, C₆₆ = 16.8.", "A polycrystal, by Hill's mean: bulk modulus 24.3 GPa, shear modulus 15.5 GPa, Young's modulus 38.4 GPa, Poisson's ratio 0.24.", "Held at PBE0's lattice and not its own, and with its atoms relaxed, r²SCAN gives a bulk modulus of 25.8 GPa and a shear modulus of 15.7 GPa."]}, "run_times": {"this_calculation": ["r²SCAN relaxation in a fixed cell for the elastic constants, 7 runs (28 atoms, 72 k-points): from 91 s (6 steps) to 7.9 min (7 steps) on 16 vCPUs, summing to 26 min.", "PBE0 relaxation in a fixed cell for the elastic constants, 6 runs (28 atoms, 4 k-points): from 49 s (6 steps) to 2.0 min (7 steps) on 16 vCPUs, summing to 7.4 min.", "r²SCAN single point for the elastic constants, 6 runs (28 atoms, 4 k-points): 12 to 13 s each on 4 vCPUs (AMD EPYC), summing to 77 s.", "r²SCAN single point for the elastic constants, 6 runs (28 atoms, 72 k-points): 18 to 23 s each on 16 vCPUs (AMD EPYC), summing to 2.1 min.", "Together these used 9.6 vCPU-hours."]}}